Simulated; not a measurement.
{"material": "Hf0.25Zr0.75O2 with uncompensated vacancies on 6.25% of the O sites, stress-free", "series": ["Hf0.25Zr0.75O2 with n uncompensated anion vacancies, in a cell of 32 formula units, stress-free: the number n changes", "Fluorite oxides with 4 uncompensated anion vacancies, in a cell of 32 formula units, stress-free: the host changes"], "method": "Plane-wave PAW DFT in our DFT code, with static nuclei, in a neutral periodic cell of 32 formula units, Zr24Hf8O60. Structures were searched with the learned potential PET-MAD, which also proposed the steps, and relaxed on r²SCAN+rVV10's forces at the k-point (¼, ¼, ¼). Values in r²SCAN, PBEsol and LDA are each relaxed again in that functional, on its own lattice, and HSE06's are single points on the r²SCAN+rVV10 structures. Energies, gaps and charges are taken on four k-points that include Γ, after a search for lower electronic states, which also tries spin in the main method, and in the others if the gap is narrow. A gap is between the last filled and the first empty level there, a defect's included. The smooth cutoff is centred at 570 eV, or 510 eV in HSE06. The cell's edges are free and its angles held, but for the monoclinic phase's own. The polar phase's long axis is a, its polar and spacer layers alternate along b, and its polar axis is c. Space groups are those of the pure oxides. Each phase was tested for a plateau by relaxing its atoms further, towards 0.001 eV/Å, and then its cell if they moved, and any fall of over 0.5 meV per formula unit was kept. The cations are in one fixed quasi-random arrangement. Coordinations are Hoppe's effective ones, with their weighted bond lengths. Uncompensated vacancies were put in one at a time, and r²SCAN+rVV10 tried each on every distinct site of each stress-free phase. The search for the tetragonal phase leans against forms in which Hf and Zr lose their eighth bond, and of two searches for a sevenfold phase, one that keeps it whole is preferred to one that half collapses. Two cells' levels are lined up by the mean electrostatic potential at their O atoms. There is no vibrational, surface or interface energy.", "known_errors": ["The checks against measurements give mean differences, for r²SCAN+rVV10 unless another method is named. Our marks were set beforehand. A value's is in brackets, and changes between compositions or stresses have to be within 50% of their size, with 80% going the right way.", "The polar phase's lattice constants, against measured ones of HfO2 with Ce, Y or Zr and of ZrO2: 0.6% off on 16 values (mark 1%). This met our marks.", "The HSE06 gap, against a film of Hf0.5Zr0.5O2: 6% too high on 1 value (mark 10%). This met our marks.", "The tetragonal phase's energy over the monoclinic's at 0 K, against the heats of that change in hot HfO2 and ZrO2: 28% too high on 2 values (mark 30%); the change is 98% off. This missed our marks.", "Whether the dopants with which one lab found a high remanent polarisation (Y, La, Sr, Ba, Nd, Sm and Er) favour polar over monoclinic HfO2, at 6.25%, more than those with a low one (Al, Ga, In, Mg, Co and Ni): 42 of 42 pairs go the right way. This met our marks. The order within either group wasn't tested.", "Which way HfO2's phases move with more Y, Sr, Ba, Mg or Ce, against experiment: 5 of 6 go the right way. This met our marks. The wrong one is Mg's.", "Other dopants weren't checked, nor the effects of vacancies or strain.", "VASP's r²SCAN+rVV10 differs by 6% on 23 energies (of 36 meV per formula unit on average).", "In undoped crystals, on 33 energies (of 47 meV per formula unit on average), the differences from the RPA are 6% for r²SCAN+rVV10, 33% for r²SCAN, 13% for PBEsol, 35% for LDA and 50% for HSE06.", "A doped cell's stress-free phases are searched twice, the second time harder. So a lower form may remain.", "Another quasi-random arrangement of the dopants changed 84 energies between phases by 24% on average, and 28 meV per formula unit at most."], "energy_over_the_polar_phase_meV_per_formula_unit": {"monoclinic (P2₁/c)": {"r²SCAN+rVV10": -26.4, "r²SCAN": -41.4, "PBEsol": -39.9, "LDA": -28.9, "HSE06": -51.3, "methods_agree_on_the_sign": "yes"}, "antipolar orthorhombic (Pbca)": {"r²SCAN+rVV10": -17.3, "r²SCAN": -13.6, "PBEsol": -15.1, "LDA": -16.3, "HSE06": -10.7, "methods_agree_on_the_sign": "yes"}, "tetragonal (P4₂/nmc)": {"r²SCAN+rVV10": 24.3, "r²SCAN": 27.7, "PBEsol": 27.3, "LDA": 13.7, "HSE06": 27.3, "methods_agree_on_the_sign": "yes"}}, "lowest_of_these": {"r²SCAN+rVV10": "monoclinic", "r²SCAN": "monoclinic", "PBEsol": "monoclinic", "LDA": "monoclinic", "HSE06": "monoclinic"}, "changes": {"from": "Hf0.25Zr0.75O2, stress-free", "the monoclinic (P2₁/c) phase's energy over the polar phase's, in meV per formula unit": {"r²SCAN+rVV10": 10.0, "r²SCAN": 11.5, "PBEsol": 14.6, "LDA": 12.8, "HSE06": 12.6, "methods_agree_on_the_sign": "yes"}, "the antipolar orthorhombic (Pbca) phase's energy over the polar phase's, in meV per formula unit": {"r²SCAN+rVV10": -2.0, "r²SCAN": -2.1, "PBEsol": -2.5, "LDA": -1.8, "HSE06": -1.7, "methods_agree_on_the_sign": "too close to tell"}, "the tetragonal (P4₂/nmc) phase's energy over the polar phase's, in meV per formula unit": {"r²SCAN+rVV10": -16.0, "r²SCAN": -15.6, "PBEsol": -10.9, "LDA": -10.9, "HSE06": -15.5, "methods_agree_on_the_sign": "yes"}, "the polar phase's gap, in eV": {"r²SCAN+rVV10": -3.38, "r²SCAN": -3.39, "PBEsol": -3.1, "LDA": -3.14, "HSE06": -4.01, "methods_agree_on_the_sign": "yes"}, "the polar phase's last filled and first empty levels, in eV": {"HSE06": [3.7, -0.31]}}, "phases": {"polar orthorhombic (Pca2₁)": {"search": "The last vacancy had 61 distinct sites, and r²SCAN+rVV10 refined 6.", "r²SCAN+rVV10": {"a_b_c_A": [5.254, 5.053, 5.043], "volume_per_cation_site_A3": 33.47, "by_element": {"Hf": {"coordination": 6.7, "bond_A": 2.129, "bader_charge_e": 2.71}, "Zr": {"coordination": 6.2, "bond_A": 2.141, "bader_charge_e": 2.49}, "O": {"coordination": 3.4, "bond_A": 2.136, "bader_charge_e": -1.36}}, "mean_anion_shifts_from_fluorite_A": {"tetragonal_along_a": 0.368, "polar_along_c": 0.307, "antipolar_along_c": 0.301}, "rms_shift_from_the_pure_phase_A": 0.05}, "r²SCAN": {"a_b_c_A": [5.267, 5.064, 5.061]}, "PBEsol": {"a_b_c_A": [5.242, 5.045, 5.032]}, "LDA": {"a_b_c_A": [5.2, 5.009, 4.988]}, "gap_eV": {"r²SCAN+rVV10": 1.11, "r²SCAN": 1.09, "PBEsol": 0.85, "LDA": 0.83, "HSE06": 1.61}, "lowest_sites_found": [{"what": "anion vacancy", "bonded_sites": ["Hf", "Zr", "Zr", "Zr"], "nearest_vacancy_A": 2.8}, {"what": "anion vacancy", "bonded_sites": ["Zr", "Zr", "Zr", "Zr"], "nearest_vacancy_A": 4.2}, {"what": "anion vacancy", "bonded_sites": ["Zr", "Zr", "Zr", "Zr"], "nearest_vacancy_A": 3.5}, {"what": "anion vacancy", "bonded_sites": ["Zr", "Zr", "Zr"], "nearest_vacancy_A": 2.8}]}, "monoclinic (P2₁/c)": {"search": "The last vacancy had 61 distinct sites, and r²SCAN+rVV10 refined 6.", "r²SCAN+rVV10": {"a_b_c_A": [5.25, 5.102, 5.222], "angles_deg": [90.0, 90.0, 98.8], "volume_per_cation_site_A3": 34.56, "by_element": {"Hf": {"coordination": 6.8, "bond_A": 2.129, "bader_charge_e": 2.72}, "Zr": {"coordination": 6.2, "bond_A": 2.136, "bader_charge_e": 2.48}, "O": {"coordination": 3.4, "bond_A": 2.135, "bader_charge_e": -1.35}}}, "r²SCAN": {"a_b_c_A": [5.295, 5.129, 5.215], "angles_deg": [90.0, 90.0, 99.1]}, "PBEsol": {"a_b_c_A": [5.258, 5.102, 5.206], "angles_deg": [90.0, 90.0, 99.1]}, "LDA": {"a_b_c_A": [5.197, 5.056, 5.176], "angles_deg": [90.0, 90.0, 99.0]}, "gap_eV": {"r²SCAN+rVV10": 0.9, "r²SCAN": 0.89, "PBEsol": 0.62, "LDA": 0.59, "HSE06": 1.4}, "last_filled_and_first_empty_levels'_shifts_from_the_polar_phase_eV": {"HSE06": [0.04, -0.17]}, "lowest_sites_found": [{"what": "anion vacancy", "bonded_sites": ["Zr", "Zr", "Zr", "Zr"], "nearest_vacancy_A": 4.2}, {"what": "anion vacancy", "bonded_sites": ["Zr", "Zr", "Zr"], "nearest_vacancy_A": 2.8}, {"what": "anion vacancy", "bonded_sites": ["Zr", "Zr", "Zr", "Zr"], "nearest_vacancy_A": 2.9}, {"what": "anion vacancy", "bonded_sites": ["Zr", "Zr", "Zr"], "nearest_vacancy_A": 2.8}]}, "antipolar orthorhombic (Pbca)": {"search": "The last vacancy had 61 distinct sites, and r²SCAN+rVV10 refined 6.", "r²SCAN+rVV10": {"a_b_c_A": [5.25, 5.027, 5.03], "volume_per_cation_site_A3": 33.19, "by_element": {"Hf": {"coordination": 6.8, "bond_A": 2.134, "bader_charge_e": 2.73}, "Zr": {"coordination": 6.2, "bond_A": 2.14, "bader_charge_e": 2.48}, "O": {"coordination": 3.4, "bond_A": 2.137, "bader_charge_e": -1.36}}}, "r²SCAN": {"a_b_c_A": [5.259, 5.041, 5.049]}, "PBEsol": {"a_b_c_A": [5.24, 5.018, 5.019]}, "LDA": {"a_b_c_A": [5.204, 4.981, 4.972]}, "gap_eV": {"r²SCAN+rVV10": 1.51, "r²SCAN": 1.48, "PBEsol": 1.19, "LDA": 1.17, "HSE06": 2.1}, "last_filled_and_first_empty_levels'_shifts_from_the_polar_phase_eV": {"HSE06": [-0.47, 0.02]}, "lowest_sites_found": [{"what": "anion vacancy", "bonded_sites": ["Zr", "Zr", "Zr", "Zr"], "nearest_vacancy_A": 5.9}, {"what": "anion vacancy", "bonded_sites": ["Zr", "Zr", "Zr", "Zr"], "nearest_vacancy_A": 3.7}, {"what": "anion vacancy", "bonded_sites": ["Zr", "Zr", "Zr", "Zr"], "nearest_vacancy_A": 3.7}, {"what": "anion vacancy", "bonded_sites": ["Zr", "Zr", "Zr", "Zr"], "nearest_vacancy_A": 3.7}]}, "tetragonal (P4₂/nmc)": {"search": "The last vacancy had 61 distinct sites, and r²SCAN+rVV10 refined 6.", "r²SCAN+rVV10": {"a_b_c_A": [5.169, 5.069, 5.06], "volume_per_cation_site_A3": 33.15, "by_element": {"Hf": {"coordination": 6.5, "bond_A": 2.136, "bader_charge_e": 2.73}, "Zr": {"coordination": 6.3, "bond_A": 2.155, "bader_charge_e": 2.5}, "O": {"coordination": 3.4, "bond_A": 2.15, "bader_charge_e": -1.36}}, "rms_shift_from_the_pure_phase_A": 0.08, "share_of_Hf_and_Zr_with_eight_bonds_of_those_that_vacancies_allow": 1}, "r²SCAN": {"a_b_c_A": [5.193, 5.081, 5.071]}, "PBEsol": {"a_b_c_A": [5.148, 5.061, 5.05]}, "LDA": {"a_b_c_A": [5.088, 5.022, 5.012]}, "gap_eV": {"r²SCAN+rVV10": 0.98, "r²SCAN": 1.01, "PBEsol": 0.73, "LDA": 0.65, "HSE06": 1.5}, "last_filled_and_first_empty_levels'_shifts_from_the_polar_phase_eV": {"HSE06": [0.08, -0.03]}, "lowest_sites_found": [{"what": "anion vacancy", "bonded_sites": ["Zr", "Zr", "Zr", "Zr"], "nearest_vacancy_A": 5.7}, {"what": "anion vacancy", "bonded_sites": ["Hf", "Zr", "Zr", "Zr"], "nearest_vacancy_A": 4.4}, {"what": "anion vacancy", "bonded_sites": ["Zr", "Zr", "Zr", "Zr"], "nearest_vacancy_A": 2.6}, {"what": "anion vacancy", "bonded_sites": ["Zr", "Zr", "Zr", "Zr"], "nearest_vacancy_A": 2.6}]}, "non-polar orthorhombic (Pbcn)": {"not_found": "The Pbcn phase wasn't found with fewer vacancies, so there was no cell to put these in."}}, "r²SCAN+rVV10_structure_of_the_polar_phase": {"cell_A": [[10.508, 0.0, 0.0], [0.0, 10.105, 0.0], [0.0, 0.0, 10.087]], "fractional_positions": {"Hf": "0.0156 0.0099 0.0001; 0.9835 0.2415 0.7502; 0.2668 0.7442 0.5023; 0.4835 0.2397 0.2502; 0.4845 0.2419 0.7507; 0.5175 0.5088 0.9987; 0.7344 0.0100 0.7515; 0.7658 0.2411 0.9996", "Zr": "0.0152 0.0076 0.4996; 0.9846 0.2417 0.2497; 0.0138 0.5095 0.9995; 0.0145 0.5122 0.4950; 0.9865 0.7368 0.2454; 0.9834 0.7429 0.7462; 0.2327 0.0086 0.2482; 0.2339 0.0109 0.7513; 0.2659 0.2431 0.0004; 0.2653 0.2422 0.4990; 0.2341 0.5077 0.2514; 0.2336 0.5081 0.7498; 0.2658 0.7410 0.0004; 0.5167 0.0103 0.0007; 0.5165 0.0097 0.4998; 0.5156 0.5071 0.5028; 0.4833 0.7412 0.2510; 0.4837 0.7439 0.7525; 0.7366 0.0052 0.2503; 0.7667 0.2396 0.5005; 0.7310 0.5052 0.2513; 0.7358 0.5066 0.7489; 0.7681 0.7425 0.0000; 0.7651 0.7390 0.5031", "O": "0.1319 0.1460 0.1246; 0.1175 0.1447 0.3758; 0.1318 0.1446 0.6251; 0.1161 0.1460 0.8753; 0.0602 0.4145 0.1849; 0.1837 0.4148 0.4344; 0.0663 0.4105 0.6867; 0.1859 0.4145 0.9367; 0.1329 0.6461 0.1323; 0.1353 0.6426 0.6192; 0.1172 0.6473 0.8747; 0.0621 0.9147 0.1830; 0.1785 0.9062 0.4291; 0.0650 0.9119 0.6820; 0.1849 0.9136 0.9353; 0.3835 0.1050 0.1256; 0.3662 0.1045 0.3754; 0.3836 0.1069 0.6256; 0.3685 0.1074 0.8748; 0.3128 0.3341 0.1855; 0.4348 0.3375 0.4310; 0.3180 0.3406 0.6817; 0.4348 0.3405 0.9315; 0.3853 0.6048 0.1252; 0.3590 0.6102 0.3764; 0.3889 0.6104 0.6255; 0.3676 0.6049 0.8763; 0.3155 0.8387 0.1830; 0.4334 0.8413 0.4326; 0.3129 0.8406 0.6832; 0.4345 0.8393 0.9351; 0.6333 0.1459 0.1258; 0.6173 0.1443 0.3747; 0.6322 0.1452 0.6271; 0.6179 0.1468 0.8748; 0.5611 0.4105 0.1833; 0.6853 0.4101 0.4347; 0.5661 0.4132 0.6841; 0.6830 0.4102 0.9364; 0.6370 0.6417 0.1248; 0.6138 0.6454 0.3832; 0.6180 0.6442 0.8691; 0.5663 0.9099 0.1835; 0.6888 0.9115 0.4348; 0.5671 0.9101 0.6815; 0.6853 0.9147 0.9334; 0.8821 0.1054 0.1248; 0.8694 0.1009 0.3762; 0.8823 0.1018 0.6267; 0.8669 0.1056 0.8755; 0.8156 0.3412 0.1788; 0.9335 0.3373 0.4318; 0.8156 0.3341 0.6839; 0.9344 0.3379 0.9321; 0.8683 0.6078 0.3676; 0.8788 0.6023 0.6272; 0.8680 0.6035 0.8843; 0.8156 0.8327 0.1850; 0.8103 0.8360 0.6864; 0.9346 0.8425 0.9298"}}, "run_times": ["one phase's search with PET-MAD, and its r²SCAN+rVV10 relaxations in our DFT code, 5 runs (96 atoms): 59 to 86 s each on 4 vCPUs (AMD EPYC).", "r²SCAN+rVV10 single points in our DFT code with a vacancy on each distinct site, and relaxations with steps from PET-MAD, 17 runs (92 to 95 atoms): 1,992 to 3,475 s each on 4 vCPUs (AMD EPYC).", "tighter r²SCAN+rVV10 relaxations of the phases in our DFT code, 4 runs (92 atoms): 67 to 108 s each on 8 vCPUs (AMD EPYC, Intel Xeon).", "r²SCAN+rVV10 single points in our DFT code, with a search for lower electronic states and Bader charges (92 atoms): 2,372 s on 16 vCPUs (AMD EPYC).", "the phases, bands and saddle relaxed again in r²SCAN, in our DFT code, with steps from PET-MAD (92 atoms): 39,413 s on 8 vCPUs (AMD EPYC).", "tighter r²SCAN relaxations of the phases in our DFT code (92 atoms): 205 s on 8 vCPUs (AMD EPYC).", "r²SCAN single points in our DFT code, with a search for lower electronic states (92 atoms): 2,236 s on 8 vCPUs (Intel Xeon).", "the phases, bands and saddle relaxed again in PBEsol, in our DFT code, with steps from PET-MAD (92 atoms): 27,927 s on 8 vCPUs (AMD EPYC).", "tighter PBEsol relaxations of the phases in our DFT code (92 atoms): 460 s on 8 vCPUs (Intel Xeon).", "PBEsol single points in our DFT code, with a search for lower electronic states (92 atoms): 681 s on 8 vCPUs (AMD EPYC).", "the phases, bands and saddle relaxed again in LDA, in our DFT code, with steps from PET-MAD (92 atoms): 25,874 s on 8 vCPUs (AMD EPYC).", "tighter LDA relaxations of the phases in our DFT code (92 atoms): 279 s on 8 vCPUs (Intel Xeon).", "LDA single points in our DFT code, with a search for lower electronic states (92 atoms): 2,394 s on 8 vCPUs (Intel Xeon).", "HSE06 single points in our DFT code, with a search for lower electronic states (92 atoms): 278 s on one H200."]}